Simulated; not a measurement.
{"formula": "Sr3CaZn", "space_group": "C2/m", "property": "a calculation that gave no result", "of": {"calculation": "small strains"}, "method": {"name": "small strains, for the crystal as relaxed in r²SCAN", "program": "The DFT code for the ground state"}, "notes": ["The remaining notes are on the crystal's structure and ground state.", "r²SCAN can give a metal moments that are too large, or that the real one lacks, and can choose the wrong order."], "caution": "The crystal's structure or ground state is in some doubt; see the notes after the results.", "structure": {"cell": {"a": 19.59, "b": 4.334, "c": 13.328, "beta": 126.24}, "sites": [["Sr", "4i", 0.0847, 0, 0.4504], ["Sr", "4i", 0.3248, 0, 0.1973], ["Sr", "4i", 0.346, 0, 0.7594], ["Ca", "4i", 0.0649, 0, 0.9295], ["Zn", "4i", 0.2619, 0, 0.463]], "relaxed_in": "r²SCAN", "starting_structure": "a calculated one from the Alexandria database"}, "ground_state": {"method": "r²SCAN", "program": "dft", "energy_above_hull_meV_per_atom": 48, "magnetic_order": "ferrimagnetic", "kind_of_order_is_decided_in_this_method": false}, "notes_on_the_results": {"notes": ["A strained cell's calculation didn't finish.", "The remaining notes are on the crystal's structure and ground state.", "The magnetic order is undecided, since a rougher run with opposed spins, which are slight within the atomic spheres, ended near or below parallel spins and wasn't followed up."]}, "run_times": {"this_calculation": ["r²SCAN relaxation in a fixed cell for the elastic constants, 5 runs (10 atoms, 11×11×11 k-mesh, spin-polarised): from 14 min (4 steps) to 70 min (12 steps) on 16 vCPUs (Intel Xeon), summing to 2.5 h.", "r²SCAN relaxation in a fixed cell for the elastic constants (10 atoms, 11×11×11 k-mesh, spin-polarised, 4 steps): 27 min on 32 vCPUs (Intel Xeon).", "r²SCAN relaxation in a fixed cell for the elastic constants, with its SCF unconverged, 4 runs (10 atoms, 11×11×11 k-mesh, spin-polarised): 4.9 to 10 h each on 16 vCPUs (Intel Xeon), summing to 31 h.", "r²SCAN relaxation in a fixed cell for the elastic constants, unfinished (10 atoms, 11×11×11 k-mesh, spin-polarised): 11 h on 16 vCPUs (Intel Xeon).", "Together these used 733 vCPU-hours."]}}